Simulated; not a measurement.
{"material": "A free film of monoclinic (P2₁/c) Hf0.5Zr0.5O2 with (010) faces, 12 layers of cations thick, at its crystal's own lattice, bare", "series": ["A free film of Hf0.5Zr0.5O2 with faces that come from the fluorite cube's {100}, 12 layers of cations thick, at its crystal's own lattice, bare. What changes is the phase and its face.", "A free film of monoclinic (P2₁/c) Hf0.5Zr0.5O2 with (010) faces, at its crystal's own lattice, bare. What changes is the thickness.", "A free film of a compound in the phase monoclinic (P2₁/c) with (010) faces, 12 layers of cations thick, at its crystal's own lattice, bare. What changes is the compound."], "method": "Plane-wave PAW DFT in VASP 6.6.1, with static nuclei and a 600 eV cutoff, on a neutral periodic film of Zr12Hf12O48 with 14 Å of vacuum and a dipole correction. It was cut from the crystal's r²SCAN+rVV10 structure (indexed on a cell of 5.107, 5.209 and 5.268 Å at 90.0°, 99.2° and 90.0°), with a face of 5.107 × 5.268 Å at 80.8°. Hf and Zr fill alternate planes, which cross the film. Energies are on a 2×2 k-mesh that is shifted off Γ. Levels are on a 2×2 one with Γ, which can miss a band's edge, and so are HSE06's energies, as differences from r²SCAN+rVV10's. One-shot HSE06 is HSE06's energy and levels on r²SCAN+rVV10's orbitals, without self-consistency. There is no vibrational energy, substrate or electrode. The learned potential PET-MAD, with an electrostatic term of ours, relaxed 341 arrangements of a face on 1 cut between the layers of cations, with the inside held, and then 10 whole films. It also relaxed 19 starts made from the forms that like films take at another thickness or strain, in a smaller cell or in a like compound, or from its own with Hf and Zr exchanged. With steps from PET-MAD, r²SCAN+rVV10 relaxed 1 structure. No larger cell was searched, and no other phase unless this film or a like one fell into it. Every atom was free, with no symmetry. The other functionals' values are single points on that structure and on its crystal's. By our own marks, a film keeps its phase if at most a twentieth of its middle layers' bonds break, as few are new, and as vectors they lie within 0.42 Å of the crystal's on average. A bond that moves by over 1.2 Å counts as broken.", "known_errors": ["r²SCAN+rVV10's bare surface energies, as means over Wulff shapes, against 17 measured on oxides, nearly all by calorimetry on powders: 28% off on average (our mark is 25%), and 7 are too large in size; the changes between them are 79% off (mark 50%), and 37 of 49 go the right way. This missed our marks. The measurements disagree too: monoclinic ZrO2 has 3.45 J/m² by its heat of solution (Radha et al., 2009), and 1.93 by that of adsorbing water (Drazin and Castro, 2015).", "r²SCAN+rVV10's shifts of the outer atoms, against 18 from diffraction on TiO2, Al2O3, MgO and ZnO: 64% off on average (our mark is 40%), and 12 are too large in size; 16 of 18 have the right sign. This missed our marks.", "The crystals' ionisation energies in HSE06, one-shot or self-consistent, against 9 from photoemission on oxides and GaN: 7% off on average (our mark is 10%), and 3 are too large in size; the changes between them are 71% off (mark 50%), and 24 of 27 go the right way. This missed our marks.", "A search with twice the effort, from another seed, found a lower form, by over 0.02 J/m², in 0 of 40 bare films that keep their phase. The largest gain was 0.00 J/m², or 0% of their mean surface energy.", "The records give the forms so found, but a film with no such start may have missed as much.", "In PBEsol, Quantum ESPRESSO's energies for each area differ from VASP's by 1.1% on average, in 82 of our bare films.", "On average over the 306 of our bare Hf0.5Zr0.5O2 films that had both, one-shot HSE06 differs from self-consistent HSE06 by 0.2% in the energy for each area, +0.05 eV (+0.6%) in the ionisation energy and +0.13 eV (+2.4%) in the gap."], "thickness_at_the_crystal's_density_nm": 3.13, "r²SCAN+rVV10_phase": "Of the 70 bonds that its middle has as cut, it has broken 0, and it has made 0 new. As vectors they lie 0.01 Å from the crystal's. The coordination there is 6.7. So it keeps its phase.", "energies": {"about": "The film's energy over that of its crystal, for the area of its two faces, so it's their mean.", "surface_energy_J_per_m2": {"r²SCAN+rVV10": 1.71, "r²SCAN": 1.486, "PBEsol": 1.416, "LDA": 1.667, "one-shot HSE06": 1.38, "spread_as_percent_of_the_main_value": 19}, "the_compound's_usual_phase": "monoclinic (P2₁/c)", "the_film's_energy_over_that_phase's_crystal_meV_per_cation": {"r²SCAN+rVV10": 236.3, "r²SCAN": 205.3, "PBEsol": 195.6, "LDA": 230.3, "one-shot HSE06": 190.7}}, "r²SCAN+rVV10_stress": {"about": "The film's stress beyond its crystal's, as the mean of its two faces. It's positive where a face would shrink, and x is along the cell's first axis.", "surface_stress_N_per_m": {"xx": 0.99, "yy": 4.68, "xy": 0.38}}, "levels_eV": {"the_top's_vacuum_over_the_bottom's": {"r²SCAN+rVV10": -0.08, "r²SCAN": -0.08, "PBEsol": -0.06, "LDA": -0.08}, "about_the_edges": "Against the vacuum beside each face. The film's own edges are its last filled and first empty levels, wherever in the film they lie. The crystal's edges are those of the bulk, placed by the mean potential at the middle layers' cations, so they leave out surface states and confinement.", "the_film's_own_edges": {"r²SCAN+rVV10": {"top": {"ionisation_energy": 8.11, "electron_affinity": 4.07}, "bottom": {"ionisation_energy": 8.18, "electron_affinity": 4.15}, "gap": 4.03}, "one-shot HSE06": {"top": {"ionisation_energy": 8.84, "electron_affinity": 3.61}, "bottom": {"ionisation_energy": 8.92, "electron_affinity": 3.69}, "gap": 5.23}}, "the_crystal's_edges": {"r²SCAN+rVV10": {"top": {"ionisation_energy": 8.1, "electron_affinity": 3.83}, "bottom": {"ionisation_energy": 8.17, "electron_affinity": 3.91}, "gap": 4.27}, "one-shot HSE06": {"top": {"ionisation_energy": 8.83, "electron_affinity": 3.38}, "bottom": {"ionisation_energy": 8.91, "electron_affinity": 3.46}, "gap": 5.45}}}, "r²SCAN+rVV10_structure": {"about": "Coordinations are Hoppe's effective ones, with their weighted bond lengths. An anion's charge is Bader's, with its hydrogens'. A face's anions are those down to 1.2 Å under its outer layer of cations.", "space_group_within_0.05_A": "P1", "its_cut_leaves_two_like_faces": true, "the_crystal": {"coordination": 6.7, "bond_A": 2.134, "bader_charge_e": 2.66, "anions": ["4 O on 3 cations at 2.09 Å, -1.31 e", "4 O on 4 cations at 2.20 Å, -1.36 e"]}, "layers_of_cations_from_the_top": {"coordination": [5.3, 6.5, 6.6, 6.8, 6.7, 6.7, 6.7, 6.7, 6.8, 6.6, 6.5, 5.2], "bond_A": [2.086, 2.137, 2.131, 2.134, 2.134, 2.134, 2.134, 2.133, 2.133, 2.131, 2.136, 2.082], "bader_charge_e": [2.62, 2.65, 2.66, 2.66, 2.66, 2.66, 2.66, 2.66, 2.66, 2.66, 2.65, 2.61]}, "spacings_between_them_A": [2.399, 2.644, 2.595, 2.611, 2.605, 2.606, 2.604, 2.611, 2.594, 2.647, 2.395], "their_changes_from_the_crystal's_percent": [-7.9, 1.5, -0.4, 0.2, 0.0, 0.1, 0.0, 0.2, -0.4, 1.7, -8.0], "each_face's_anions_and_any_foreign_ones_inside": {"top": ["2 O on 2 cations at 1.98 Å, -1.24 e", "2 O on 4 cations at 2.23 Å, -1.37 e"], "bottom": ["2 O on 2 cations at 1.98 Å, -1.24 e", "2 O on 4 cations at 2.23 Å, -1.37 e"]}, "cell_A": [[5.107, 0.0, 0.0], [0.842, 5.201, 0.0], [0.0, 0.0, 44.4]], "fractional_positions": {"O": "0.4932 0.5038 0.8426; 0.0026 0.9979 0.8422; 0.9958 0.5070 0.8011; 0.5006 0.9946 0.8002; 0.5046 0.4969 0.7844; 0.9943 0.0178 0.7826; 0.0952 0.6166 0.7441; 0.5392 0.0191 0.7389; 0.6057 0.5362 0.7289; 0.0688 0.1484 0.7252; 0.9303 0.8408 0.6866; 0.4491 0.0252 0.6763; 0.4379 0.5288 0.6756; 0.9231 0.3447 0.6650; 0.0679 0.6684 0.6274; 0.5504 0.9855 0.6189; 0.5510 0.4893 0.6162; 0.0744 0.1676 0.6061; 0.9265 0.8416 0.5691; 0.4448 0.5281 0.5596; 0.4460 0.0239 0.5579; 0.9213 0.3440 0.5474; 0.0695 0.6709 0.5104; 0.5511 0.9855 0.5011; 0.5502 0.4898 0.4990; 0.0747 0.1688 0.4888; 0.9268 0.8422 0.4517; 0.4450 0.5283 0.4422; 0.4458 0.0240 0.4405; 0.9214 0.3441 0.4301; 0.0689 0.6688 0.3929; 0.5520 0.9851 0.3839; 0.5497 0.4896 0.3812; 0.0722 0.1651 0.3720; 0.9300 0.8441 0.3340; 0.4391 0.0252 0.3245; 0.4490 0.5306 0.3238; 0.9278 0.3459 0.3130; 0.0612 0.6463 0.2736; 0.6153 0.0423 0.2721; 0.5376 0.5277 0.2610; 0.1054 0.1091 0.2552; 0.9938 0.5164 0.2169; 0.5130 0.9863 0.2160; 0.4982 0.4965 0.1997; 0.0028 0.9949 0.1986; 0.9972 0.4929 0.1575; 0.5030 0.9961 0.1574", "Zr": "0.7471 0.2496 0.8195; 0.2433 0.2600 0.7640; 0.7246 0.2258 0.7006; 0.2766 0.2976 0.6417; 0.7223 0.2159 0.5831; 0.2746 0.2977 0.5244; 0.7216 0.2160 0.4657; 0.2747 0.2971 0.4070; 0.7241 0.2172 0.3480; 0.2820 0.2974 0.2900; 0.7503 0.2358 0.2350; 0.2524 0.2461 0.1805", "Hf": "0.2501 0.7510 0.8180; 0.7466 0.7384 0.7655; 0.2820 0.7952 0.7098; 0.7231 0.7164 0.6518; 0.2754 0.7973 0.5928; 0.7209 0.7156 0.5341; 0.2754 0.7980 0.4754; 0.7217 0.7156 0.4168; 0.2779 0.7981 0.3582; 0.7253 0.7258 0.2994; 0.2436 0.7544 0.2351; 0.7502 0.7439 0.1818"}}, "run_times": ["a crystal's r²SCAN+rVV10 relaxation in VASP, with steps from PET-MAD (12 atoms): 255 s on 16 vCPUs (AMD EPYC).", "a search of the faces with the learned potential PET-MAD, 2 runs (72 atoms): 192 to 477 s each on 16 vCPUs (AMD EPYC, Intel Xeon).", "a film's r²SCAN+rVV10 relaxation in VASP, with steps from PET-MAD (72 atoms): 2,483 s on 32 vCPUs (AMD EPYC).", "relaxations with the learned potential PET-MAD, 2 runs (72 atoms): 48 to 83 s each on 8 vCPUs (AMD EPYC).", "a film's single points in VASP, in r²SCAN+rVV10, r²SCAN, PBEsol and the LDA, with Bader's charges by critic2 (72 atoms): 1,502 s on 32 vCPUs (AMD EPYC).", "a film's one-shot HSE06 single point in VASP, after one in r²SCAN+rVV10 (72 atoms): 1,570 s on 16 vCPUs (AMD EPYC).", "a crystal's single points in VASP, in r²SCAN+rVV10, r²SCAN, PBEsol and the LDA, with Bader's charges by critic2 (12 atoms): 145 s on 8 vCPUs (Intel Xeon).", "a crystal's one-shot HSE06 single point in VASP, after one in r²SCAN+rVV10, 2 runs (12 atoms): 94 to 210 s each on 8 vCPUs (AMD EPYC, Intel Xeon).", "a crystal's single points in VASP, in r²SCAN+rVV10, r²SCAN, PBEsol and the LDA, with Bader's charges by critic2 (12 atoms): 322 s on 16 vCPUs (AMD EPYC)."]}